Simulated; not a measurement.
{"reaction": "InEt2(hmds) + HF → InEt2F + SiMe3(NHSiMe3)", "what": "Exchange of hmds in (bis(trimethylsilyl)amido)diethylindium (INCA-1) with HF, in the gas", "ligands": {"Et": "ethyl", "hmds": "bis(trimethylsilyl)amido"}, "about": "Each species is calculated as one uncharged molecule in vacuum, in its lowest form found, whatever its form in a real solid, liquid or vapour. Molecules are chosen to fill series, and some have never been made.", "series": ["Exchange of hmds in InEt2(hmds) with a co-reactant, in the gas"], "method": {"program": "The DFT code, in Gaussian basis sets, with all electrons and scalar relativity (X2C).", "structures": "Shapes, conformers and spins were searched with the learned potential OrbMol-v2. The lowest few of each spin were then relaxed in PBE0-D3(BJ), which also gave the harmonic vibrations. That used x2c-TZVPPall on C and H, and the energies' basis on other atoms.", "energies": "Single points on those structures, each with a search for lower electronic states, in x2c-TZVPPall (quadruple zeta from K on) with added diffuse functions, and with no counterpoise correction. Open shells are unrestricted, and so is a singlet where that lowers it. Each species has the spin that is lowest in ωB97M-V, which is the main method. ωB97M(2) is a double hybrid.", "CCSD(T)": "On restricted Hartree–Fock orbitals, in x2c-TZVPPall, plus MP2's change on going to x2c-QZVPPall with added diffuse functions. Hf to Hg instead have cc-pwCVTZ-PP and cc-pwCVQZ-PP, with core potentials. The valence is correlated, with any shells just under it, and the rest is frozen. It isn't extrapolated to a complete basis.", "thermal_terms": "An ideal gas at 1 bar, of rigid rotors with PBE0-D3(BJ)'s unscaled harmonic vibrations. The entropy of modes under about 100 cm⁻¹ is damped by Grimme's formula. Only one conformer counts, so entropies and free energies of floppy molecules are rough. All the methods share these terms, and the spin–orbit shift.", "charges_and_bond_orders": "Intrinsic charges and spin populations come from the DFT code's own form of intrinsic atomic orbitals, and bond orders are Wiberg–Mayer indices in similar orbitals.", "spin_orbit_coupling": "Its shift is that of self-consistent two-component PBE0, in a triple-zeta basis with spin–orbit core potentials on heavy atoms. A light degenerate radical has its first-order lowering instead, and a free F, Cl or Br atom has its hydride's shift plus that lowering (an atom's from the DFT code's built-in PBE atom)."}, "check_against_measurements": "This reaction counts as unchecked, as the check had too few cases like it. On 30 measured exchange enthalpies (nearly all the mean, per ligand, of replacing all of a centre's halides, methyls or hydrides with HF or water), ωB97M-V is off by a mean of 5 kJ/mol (11%), and passes the marks that were set beforehand.", "check_of_the_search": "Of 139 random reactions that were searched again, with 2.5 times the effort and other random starts, 0 of 263 species and 2 of 32 saddles came out over 4 kJ/mol lower. The largest fall in a barrier was 41 kJ/mol (13%). The reaction enthalpies moved by a mean of 0.1 kJ/mol (0.04%). That leaves out 1 whose repeat hadn't ended.", "products_less_reactants": {"enthalpy_at_298_K_kJ_per_mol": {"ωB97M-V": -44.8, "PBE0-D3(BJ)": -43.2, "r²SCAN-D4": -55.4, "ωB97M(2)": -44.0, "CCSD(T)": -34.3}, "agreement": "The 5 values agree on its sign. They span 21 kJ/mol, or 47% of ωB97M-V's.", "its_parts_kJ_per_mol": {"ωB97M-V electronic energy": -47.9, "spin–orbit shift": 0.1, "PBE0-D3(BJ) zero-point energy": 7.0, "heating to 298 K": -4.1}, "PBE0-D3(BJ)_entropy_at_298_K_J_per_mol_K": 57, "ωB97M-V_Gibbs_energy_at_1_bar_kJ_per_mol": {"298 K": -62, "500 K": -75, "700 K": -89}, "D3(BJ)_dispersion's_part_of_PBE0's_value_kJ_per_mol": 31.9}, "barrier": {"path": "One step, in the reactant's spin, in which one molecule of the co-reactant binds to the centre, and passes a hydrogen to the leaving ligand's donor atom. No other mechanism was searched, and one may be faster. Any complex of the two reactants isn't calculated here. Where a Lewis acid meets a base such as NH3 or H2O, the barrier from their complex can be higher by 100 kJ/mol or more.", "no_result": "The learned potential OrbMol-v2 found a saddle point, but neither PBE0-D3(BJ) nor ωB97M-V gave one from it that joins these reactants and products. That doesn't show that there is none."}, "species": [{"species": "InEt2(hmds)", "name": "(bis(trimethylsilyl)amido)diethylindium (INCA-1)", "formula": "C10H28InNSi2", "spin": "singlet", "starts_relaxed": {"by the learned potential": 40, "by DFT, until clearly higher": 2}, "in_PBE0-D3(BJ)": {"bonds_to_the_centre": [{"ligand": "Et", "count": 2, "distances_Å": {"In–C": 2.16}, "bond_order": 0.83, "relaxed_force_constant_N_per_m": 184, "ligand's_intrinsic_charge_e": -0.27}, {"ligand": "hmds", "count": 1, "distances_Å": {"In–N": 2.107}, "bond_order": 0.67, "relaxed_force_constant_N_per_m": 196, "ligand's_intrinsic_charge_e": -0.46}], "angles_degrees": {"C–In–C": [137], "C–In–N": [110, 112]}, "centre's_charge_e": {"intrinsic": 1.0, "Bader": 1.34}, "dipole_moment_D": 1.67, "highest_filled_level_eV": -6.2, "orbital_gap_eV": 5.56, "zero_point_energy_kJ_per_mol": 936.5, "entropy_at_298_K_J_per_mol_K": 705, "strongest_harmonic_infrared_bands_[cm⁻¹,km/mol]": [[832, 152], [847, 162], [894, 274], [1048, 512], [1269, 203]], "atoms_Å": "In 0.000 0.000 0.000; C 1.339 0.198 -2.787; C 0.634 1.075 -1.763; H 1.586 0.755 -3.695; H 2.272 -0.210 -2.394; H 0.726 -0.656 -3.080; H 1.269 1.906 -1.446; H -0.266 1.529 -2.188; C -0.403 -0.368 3.040; C -0.953 0.461 1.887; H -0.981 -0.221 3.957; H 0.632 -0.105 3.271; H -0.416 -1.436 2.811; H -0.877 1.530 2.091; H -2.016 0.248 1.736; C 2.798 -3.337 -1.270; Si 1.898 -2.606 0.205; C 2.870 -1.094 0.784; C 1.921 -3.879 1.584; N 0.316 -2.076 -0.167; Si -1.083 -2.994 -0.516; C -0.731 -4.420 -1.681; C -1.903 -3.687 1.025; C -2.326 -1.836 -1.341; H 3.827 -3.601 -1.014; H 2.825 -2.630 -2.103; H 2.299 -4.242 -1.623; H 3.899 -1.363 1.037; H 2.935 -0.322 0.009; H 2.434 -0.650 1.685; H 1.385 -4.785 1.288; H 2.943 -4.171 1.840; H 1.443 -3.490 2.486; H -0.053 -5.145 -1.223; H -1.651 -4.950 -1.940; H -0.268 -4.069 -2.606; H -2.189 -2.884 1.709; H -2.804 -4.255 0.780; H -1.224 -4.351 1.563; H -1.921 -1.400 -2.258; H -3.242 -2.369 -1.608; H -2.635 -1.020 -0.677"}}, {"species": "HF", "name": "hydrogen fluoride", "formula": "HF", "smiles": "F", "spin": "singlet"}, {"species": "InEt2F", "name": "diethylfluoroindium", "formula": "C4H10FIn", "spin": "singlet", "starts_relaxed": {"by the learned potential": 32, "by DFT, until clearly higher": 3}, "in_PBE0-D3(BJ)": {"bonds_to_the_centre": [{"ligand": "Et", "count": 2, "distances_Å": {"In–C": 2.149}, "bond_order": 0.84, "relaxed_force_constant_N_per_m": 187, "ligand's_intrinsic_charge_e": -0.25}, {"ligand": "F", "count": 1, "distances_Å": {"In–F": 1.991}, "bond_order": 0.58, "relaxed_force_constant_N_per_m": 266, "ligand's_intrinsic_charge_e": -0.65}], "angles_degrees": {"C–In–C": [149], "C–In–F": [106]}, "centre's_charge_e": {"intrinsic": 1.15, "Bader": 1.38}, "dipole_moment_D": 3.65, "highest_filled_level_eV": -7.11, "orbital_gap_eV": 6.04, "zero_point_energy_kJ_per_mol": 343.5, "entropy_at_298_K_J_per_mol_K": 416, "strongest_harmonic_infrared_bands_[cm⁻¹,km/mol]": [[533, 81], [1201, 37], [3037, 94], [3102, 56], [3133, 38]], "atoms_Å": "In 0.000 0.000 0.000; C -0.628 -0.120 3.002; C -0.295 -1.056 1.848; H 0.207 0.541 3.241; H -0.866 -0.683 3.910; H -1.480 0.518 2.769; H -1.111 -1.760 1.666; H 0.592 -1.659 2.055; C 1.150 1.505 -2.413; C 0.901 0.076 -1.949; H 0.242 2.107 -2.365; H 1.898 2.007 -1.796; H 1.515 1.527 -3.444; H 1.818 -0.516 -1.940; H 0.206 -0.438 -2.620; F -1.060 1.677 0.164"}}, {"species": "SiMe3(NHSiMe3)", "name": "hexamethyldisilazane", "formula": "C6H19NSi2", "smiles": "C[Si](C)(C)N[Si](C)(C)C", "spin": "singlet"}], "run_times": ["search over shapes, conformers and spins, with the learned potential OrbMol-v2, 4 runs (2 to 42 atoms): 10 to 532 s each on 4 vCPUs (AMD EPYC, Intel Xeon).", "PBE0-D3(BJ) relaxations and vibrations, in the DFT code, 2 runs (28 to 42 atoms): 81 to 519 s each on 16 vCPUs (AMD EPYC).", "single points in four functionals, with PBE0's charges and bond orders, in the DFT code, 2 runs (28 to 42 atoms): 120 to 365 s each on 16 vCPUs (AMD EPYC).", "PBE0-D3(BJ) relaxations and vibrations, in the DFT code (2 atoms): 4 s on 4 vCPUs (AMD EPYC).", "single points in four functionals, with PBE0's charges and bond orders, in the DFT code (2 atoms): 9 s on 4 vCPUs (AMD EPYC).", "PBE0-D3(BJ) relaxations and vibrations, in the DFT code (16 atoms): 109 s on 8 vCPUs (AMD EPYC).", "single points in four functionals, with PBE0's charges and bond orders, in the DFT code (16 atoms): 57 s on 8 vCPUs (AMD EPYC).", "PBE0 single points without and with spin–orbit coupling, in the DFT code (42 atoms): 49 s on 16 vCPUs (AMD EPYC).", "CCSD(T) in a triple-zeta basis, and MP2 in a quadruple-zeta one, in the DFT code (42 atoms): 116 s on one H200.", "PBE0 single points without and with spin–orbit coupling, in the DFT code, 2 runs (2 to 16 atoms): 3 to 8 s each on 4 vCPUs (AMD EPYC).", "CCSD(T) in a triple-zeta basis, and MP2 in a quadruple-zeta one, in the DFT code (2 atoms): 3 s on 4 vCPUs (AMD EPYC).", "CCSD(T) in a triple-zeta basis, and MP2 in a quadruple-zeta one, in the DFT code (16 atoms): 75 s on 16 vCPUs (AMD EPYC).", "PBE0 single points without and with spin–orbit coupling, in the DFT code (28 atoms): 22 s on 8 vCPUs (AMD EPYC).", "CCSD(T) in a triple-zeta basis, and MP2 in a quadruple-zeta one, in the DFT code (28 atoms): 26 s on one H100.", "search for the saddle point, with the learned potential OrbMol-v2 (44 atoms): 3,624 s on 4 vCPUs (AMD EPYC).", "PBE0-D3(BJ) saddle search and vibrations, in the DFT code (44 atoms): 3,030 s on 16 vCPUs (AMD EPYC).", "ωB97M-V saddle search, relaxations and vibrations, in the DFT code (44 atoms): 25 s on one H200."]}